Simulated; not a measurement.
{"formula": "CrNiPt", "space_group": "Imm2", "property": "plasma frequency and Fermi velocity", "method": {"name": "r²SCAN", "program": "The DFT code and BoltzTraP2 26.3.1", "known_error": "In our tests on 28 metals, its plasma frequencies missed the measured ones by 13% in the median and were mostly too high, most of all in the magnets Fe and FeSn, at 1.7 and 2.6 times the measured."}, "notes": ["BoltzTraP2 interpolated the bands from 741 irreducible k-points. The sums over the Fermi surface are at 300 K, without spin–orbit coupling, averaged over magnetic domains. The plasma frequency is Drude's, unscreened. All electrons are taken to have one mean free path λ, which isn't calculated. Correlations that make electrons heavier are left out.", "These are the figures of the magnetic order that is given, and can change much with that order.", "The remaining notes are on the crystal's structure and ground state.", "r²SCAN puts the magnetic metals Cr, Fe and Co too low in energy beside many of their compounds, so one that has been made can seem unstable, most of all where that element is among its competing phases.", "A non-collinear magnetic order, of which none was calculated, may be lower.", "r²SCAN can give a metal moments that are too large, or that the real one lacks, and can choose the wrong order.", "r²SCAN's large moments on Cr made several metals' volumes over 5% too large in our tests."], "caution": "The crystal's structure or ground state is in some doubt; see the notes after the results.", "structure": {"cell": {"a": 2.686, "b": 3.656, "c": 7.935}, "sites": [["Cr", "2a", 0, 0, 0], ["Ni", "2a", 0, 0, 0.3399], ["Pt", "2a", 0, 0, 0.6722]], "relaxed_in": "r²SCAN", "starting_structure": "a calculated one from the Alexandria database"}, "values": {"plasma_frequency_eV": 3.67, "rms_fermi_velocity_1e5_m_per_s": 2.7, "resistivity_times_mean_free_path_1e-16_ohm_m2": 11.1, "lowest_plasma_frequency_eV": 3.25, "highest_plasma_frequency_eV": 4.34, "resistivity_times_mean_free_path_along_best_axis_1e-16_ohm_m2": 7.77, "resistivity_times_mean_free_path_along_worst_axis_1e-16_ohm_m2": 14.6}, "ground_state": {"method": "r²SCAN", "program": "dft", "energy_above_hull_meV_per_atom": 104, "magnetic_order": "antiferromagnetic"}, "notes_on_the_results": {"notes": ["The plasma frequency is 4.34 eV along b, 3.33 along a and 3.25 along c, with a root mean square of 3.67. On their own k-mesh, these sums have 0.92 states per eV and atom at the Fermi level.", "The resistivity times λ is 7.77 × 10⁻¹⁶ Ω m² along b, 13.6 along c and 14.6 along a, with a harmonic mean of 11.1.", "The remaining notes are on the crystal's structure and ground state.", "In its magnetic order, a distortion strains the crystal by up to 0.3%, which is averaged out in the structure that is given."]}, "run_times": {"this_property": ["r²SCAN single point with band energies, 3 runs (6 atoms, 1,323 k-points, spin-polarised): from 23 s (bands at 262 k-points) to 42 s (bands at 741 k-points) on 16 vCPUs (AMD EPYC), summing to 88 s.", "BoltzTraP2, band interpolation and Boltzmann transport, 2 runs (6 atoms, 14 bands): 6 s (262 irreducible k-points) and 9 s (741 irreducible k-points) on 4 vCPUs (AMD EPYC).", "Together these used 24 vCPU-minutes."]}}